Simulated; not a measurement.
{"formula": "Cu2SiS3", "space_group": "Cc", "property": "shifts of the vibrations at Γ with pressure", "method": {"name": "harmonic modes at Γ, from force constants by perturbation theory in r²SCAN, in cells with 2% less and more volume, with the shape and atoms relaxed", "program": "The DFT code, with our own scripts for the modes and their slopes", "known_error": "In our tests on 14 insulators without moments, half of 62 measured slopes, all under 10 cm⁻¹ per GPa, were met within 0.4, and nine in ten within 1.1."}, "notes": ["A Grüneisen parameter is −d ln ν/d ln V, and a slope is that times the frequency over the bulk modulus, both at zero pressure and 0 K.", "In our tests, two codes' Grüneisen parameters differed by up to 0.15 for lines above 170 cm⁻¹, and mostly by up to 0.4 for those from 90 to 150, and none under 90 was compared. For a line near 90 cm⁻¹ that pressure softens fast, they were −5.9 and −4.4.", "Polar modes are taken at their transverse frequencies.", "The cell's angles change too, so the axes' changes needn't add up to the volume's.", "The remaining notes are on the crystal's structure and ground state.", "r²SCAN puts Cu's and Ag's filled d levels too high, so such a compound's gap is typically 0.6 to 1.1 eV too narrow, and can close."], "values": {"highest_mode_slope_cm-1_per_GPa": 6.1, "highest_mode_gruneisen_parameter": 0.97, "least_gruneisen_parameter_of_modes_from_50_cm-1": 0.0, "modes": [{"frequency_cm-1": 70, "symmetry": "A″", "allowed_in": "Raman and infrared", "gruneisen_parameter": 0.6, "slope_cm-1_per_GPa": 0.5, "kinetic_energy_and_motion": "Cu 81%, S 17%"}, {"frequency_cm-1": 72, "symmetry": "A′", "allowed_in": "Raman and infrared", "gruneisen_parameter": 0.1, "slope_cm-1_per_GPa": 0.1, "kinetic_energy_and_motion": "Cu 77%, S 20%"}, {"frequency_cm-1": 74, "symmetry": "A′", "allowed_in": "Raman and infrared", "gruneisen_parameter": 0.0, "slope_cm-1_per_GPa": 0.0, "kinetic_energy_and_motion": "Cu 81%, S 18%"}, {"frequency_cm-1": 83, "symmetry": "A″", "allowed_in": "Raman and infrared", "gruneisen_parameter": 0.0, "slope_cm-1_per_GPa": 0.0, "kinetic_energy_and_motion": "Cu 81%, S 18%"}, {"frequency_cm-1": 92, "symmetry": "A″", "allowed_in": "Raman and infrared", "gruneisen_parameter": 2.0, "slope_cm-1_per_GPa": 2.0, "kinetic_energy_and_motion": "Cu 89%"}, {"frequency_cm-1": 96, "symmetry": "A′", "allowed_in": "Raman and infrared", "gruneisen_parameter": 1.3, "slope_cm-1_per_GPa": 1.4, "kinetic_energy_and_motion": "Cu 86%"}, {"frequency_cm-1": 112, "symmetry": "A′", "allowed_in": "Raman and infrared", "gruneisen_parameter": 1.8, "slope_cm-1_per_GPa": 2.3, "kinetic_energy_and_motion": "Cu 78%"}, {"frequency_cm-1": 116, "symmetry": "A″", "allowed_in": "Raman and infrared", "gruneisen_parameter": 1.8, "slope_cm-1_per_GPa": 2.4, "kinetic_energy_and_motion": "Cu 83%"}, {"frequency_cm-1": 123, "symmetry": "A″", "allowed_in": "Raman and infrared", "gruneisen_parameter": 1.1, "slope_cm-1_per_GPa": 1.6, "kinetic_energy_and_motion": "Cu 79%"}, {"frequency_cm-1": 151, "symmetry": "A′", "allowed_in": "Raman and infrared", "gruneisen_parameter": 1.7, "slope_cm-1_per_GPa": 2.9, "kinetic_energy_and_motion": "Cu 40%, S 30%, Si 30%"}, {"frequency_cm-1": 165, "symmetry": "A′", "allowed_in": "Raman and infrared", "gruneisen_parameter": 2.8, "slope_cm-1_per_GPa": 5.2, "kinetic_energy_and_motion": "Cu 57%, S 30%"}, {"frequency_cm-1": 174, "symmetry": "A″", "allowed_in": "Raman and infrared", "gruneisen_parameter": 2.28, "slope_cm-1_per_GPa": 4.5, "kinetic_energy_and_motion": "Cu 53%, S 30%, Si 17%"}, {"frequency_cm-1": 191, "symmetry": "A″", "allowed_in": "Raman and infrared", "gruneisen_parameter": 1.44, "slope_cm-1_per_GPa": 3.1, "kinetic_energy_and_motion": "S 45%, Cu 32%, Si 24%"}, {"frequency_cm-1": 208, "symmetry": "A′", "allowed_in": "Raman and infrared", "gruneisen_parameter": 1.54, "slope_cm-1_per_GPa": 3.6, "kinetic_energy_and_motion": "S 48%, Si 29%, Cu 22%"}, {"frequency_cm-1": 241, "symmetry": "A″", "allowed_in": "Raman and infrared", "gruneisen_parameter": 1.84, "slope_cm-1_per_GPa": 5.0, "kinetic_energy_and_motion": "S 71%, Si 17%"}, {"frequency_cm-1": 260, "symmetry": "A″", "allowed_in": "Raman and infrared", "gruneisen_parameter": 1.9, "slope_cm-1_per_GPa": 5.6, "kinetic_energy_and_motion": "S 80%"}, {"frequency_cm-1": 261, "symmetry": "A′", "allowed_in": "Raman and infrared", "gruneisen_parameter": 2.13, "slope_cm-1_per_GPa": 6.3, "kinetic_energy_and_motion": "S 85%"}, {"frequency_cm-1": 275, "symmetry": "A′", "allowed_in": "Raman and infrared", "gruneisen_parameter": 1.79, "slope_cm-1_per_GPa": 5.5, "kinetic_energy_and_motion": "S 81%, Cu 17%"}, {"frequency_cm-1": 277, "symmetry": "A′", "allowed_in": "Raman and infrared", "gruneisen_parameter": 1.52, "slope_cm-1_per_GPa": 4.7, "kinetic_energy_and_motion": "S 84%"}, {"frequency_cm-1": 286, "symmetry": "A″", "allowed_in": "Raman and infrared", "gruneisen_parameter": 1.64, "slope_cm-1_per_GPa": 5.3, "kinetic_energy_and_motion": "S 92%"}, {"frequency_cm-1": 291, "symmetry": "A′", "allowed_in": "Raman and infrared", "gruneisen_parameter": 1.7, "slope_cm-1_per_GPa": 5.6, "kinetic_energy_and_motion": "S 90%"}, {"frequency_cm-1": 302, "symmetry": "A″", "allowed_in": "Raman and infrared", "gruneisen_parameter": 1.63, "slope_cm-1_per_GPa": 5.6, "kinetic_energy_and_motion": "S 82%"}, {"frequency_cm-1": 309, "symmetry": "A″", "allowed_in": "Raman and infrared", "gruneisen_parameter": 1.42, "slope_cm-1_per_GPa": 4.9, "kinetic_energy_and_motion": "S 87%"}, {"frequency_cm-1": 312, "symmetry": "A′", "allowed_in": "Raman and infrared", "gruneisen_parameter": 1.49, "slope_cm-1_per_GPa": 5.2, "kinetic_energy_and_motion": "S 82%"}, {"frequency_cm-1": 332, "symmetry": "A″", "allowed_in": "Raman and infrared", "gruneisen_parameter": 1.29, "slope_cm-1_per_GPa": 4.8, "kinetic_energy_and_motion": "S 94%"}, {"frequency_cm-1": 351, "symmetry": "A′", "allowed_in": "Raman and infrared", "gruneisen_parameter": 1.33, "slope_cm-1_per_GPa": 5.3, "kinetic_energy_and_motion": "S 89%"}, {"frequency_cm-1": 357, "symmetry": "A″", "allowed_in": "Raman and infrared", "gruneisen_parameter": 1.67, "slope_cm-1_per_GPa": 6.7, "kinetic_energy_and_motion": "S 88%; stretches Si–S"}, {"frequency_cm-1": 382, "symmetry": "A′", "allowed_in": "Raman and infrared", "gruneisen_parameter": 1.96, "slope_cm-1_per_GPa": 8.5, "kinetic_energy_and_motion": "S 59%, Si 41%; stretches Si–S"}, {"frequency_cm-1": 427, "symmetry": "A″", "allowed_in": "Raman and infrared", "gruneisen_parameter": 1.28, "slope_cm-1_per_GPa": 6.2, "kinetic_energy_and_motion": "Si 62%, S 38%; stretches Si–S"}, {"frequency_cm-1": 475, "symmetry": "A″", "allowed_in": "Raman and infrared", "gruneisen_parameter": 1.18, "slope_cm-1_per_GPa": 6.3, "kinetic_energy_and_motion": "S 50%, Si 50%; stretches Si–S"}, {"frequency_cm-1": 501, "symmetry": "A′", "allowed_in": "Raman and infrared", "gruneisen_parameter": 1.03, "slope_cm-1_per_GPa": 5.8, "kinetic_energy_and_motion": "Si 55%, S 45%; stretches Si–S"}, {"frequency_cm-1": 552, "symmetry": "A′", "allowed_in": "Raman and infrared", "gruneisen_parameter": 0.98, "slope_cm-1_per_GPa": 6.1, "kinetic_energy_and_motion": "Si 63%, S 37%; stretches Si–S"}, {"frequency_cm-1": 553, "symmetry": "A″", "allowed_in": "Raman and infrared", "gruneisen_parameter": 0.97, "slope_cm-1_per_GPa": 6.1, "kinetic_energy_and_motion": "Si 62%, S 38%; stretches Si–S"}], "bulk_modulus_GPa": 89, "percent_change_of_axes_for_1_percent_of_volume": {"a": 0.34, "b": 0.32, "c": 0.34}}, "structure": {"cell": {"a": 6.308, "b": 11.103, "c": 6.288, "beta": 108.32}, "sites": [["Cu", "4a", 0, 0.0875, 0], ["Cu", "4a", 0, 0.2549, 0.4969], ["Si", "4a", 0.0215, 0.4152, 0.0197], ["S", "4a", 0.3716, 0.4158, 0.1168], ["S", "4a", 0.3821, 0.2387, 0.6171], ["S", "4a", 0.387, 0.0758, 0.1442]], "relaxed_in": "r²SCAN", "starting_structure": "a calculated one from the Materials Project"}, "ground_state": {"method": "r²SCAN", "program": "dft", "energy_above_hull_meV_per_atom": 6, "magnetic_order": "none"}, "notes_on_the_results": {"notes": ["A separate calculation of its harmonic spectrum, by frozen waves, found no imaginary mode at its own wavevectors."]}, "run_times": {"this_property": ["r²SCAN relaxation in a fixed cell, 7 runs (12 atoms, 192 k-points): from 14 s (2 steps) to 27 s (5 steps) on 16 vCPUs (AMD EPYC), summing to 2.5 min.", "r²SCAN DFPT Γ-point phonons with their ground state, 3 runs (12 atoms, 80 k-points): 32 to 34 s each on 16 vCPUs (AMD EPYC), summing to 1.7 min.", "Together these used 66 vCPU-minutes."]}}